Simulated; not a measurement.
{"formula": "Sr4SnRuO8", "space_group": "P4/mmm", "property": "plasma frequency and Fermi velocity", "method": {"name": "r²SCAN", "program": "The DFT code and BoltzTraP2 26.3.1", "known_error": "In our tests on 28 metals, its plasma frequencies missed the measured ones by 13% in the median and were mostly too high, most of all in the magnets Fe and FeSn, at 1.7 and 2.6 times the measured."}, "notes": ["BoltzTraP2 interpolated the bands from 1656 irreducible k-points. The sums over the Fermi surface are at 300 K, without spin–orbit coupling. The plasma frequency is Drude's, unscreened. All electrons are taken to have one mean free path λ, which isn't calculated. Correlations that make electrons heavier are left out.", "These are the figures of the magnetic order that is given, and can change much with that order.", "The remaining notes are on the crystal's structure and ground state.", "Without a U, r²SCAN can turn an insulating oxide or halide with moments into a metal.", "The magnetic orders were compared without spin–orbit coupling, which is strong on Ru, and can change which is lowest.", "r²SCAN can give a metal moments that are too large, or that the real one lacks, and can choose the wrong order."], "caution": "Some of these results are doubtful; see the notes after them.", "values": {"plasma_frequency_eV": 1.71, "rms_fermi_velocity_1e5_m_per_s": 3.05, "resistivity_times_mean_free_path_1e-16_ohm_m2": 59.1, "lowest_plasma_frequency_eV": 0.02, "highest_plasma_frequency_eV": 2.09, "resistivity_times_mean_free_path_along_best_axis_1e-16_ohm_m2": 39.4, "resistivity_times_mean_free_path_along_worst_axis_1e-16_ohm_m2": null, "spin_polarisation_of_current_percent": -73}, "structure": {"cell": {"a": 3.975, "c": 12.648}, "sites": [["Sr", "2g", 0, 0, 0.3572], ["Sr", "2h", 0.5, 0.5, 0.1493], ["Sn", "1a", 0, 0, 0], ["Ru", "1d", 0.5, 0.5, 0.5], ["O", "2e", 0, 0.5, 0.5], ["O", "2f", 0, 0.5, 0], ["O", "2g", 0, 0, 0.1649], ["O", "2h", 0.5, 0.5, 0.3399]], "relaxed_in": "r²SCAN", "starting_structure": "a calculated one, made by putting other elements into a structure from the Materials Project or the Crystallography Open Database and relaxing it with the learned potential PET-OMat"}, "ground_state": {"method": "r²SCAN", "program": "dft", "energy_above_hull_meV_per_atom": 15, "magnetic_order": "ferromagnetic", "kind_of_order_is_decided_in_this_method": false}, "notes_on_the_results": {"notes": ["The plasma frequency is 2.09 eV in the ab plane and 0.02 along c, with a root mean square of 1.71.", "The resistivity times λ is 39.4 × 10⁻¹⁶ Ω m² in the ab plane and 97000 along c, with a harmonic mean of 59.1. A product of over 999 isn't given as a value, since it is only rough, and the k-mesh's noise can make it far too low.", "The mean plasma frequency is 0.63 eV for the majority spin and 1.59 eV for the minority spin, which add in squares. In these sums the two spins have 0.01 and 0.17 states per eV and atom, with root-mean-square velocities of 6.13 and 2.88 × 10⁵ m/s. With one relaxation time, the current's spin polarisation is 73%, in favour of the minority spin.", "A plasma frequency under 0.2 eV may be mostly the k-mesh's noise.", "The remaining notes are on the crystal's structure and ground state.", "The magnetic order is undecided, since the lowest states are too close to rank with confidence."]}, "run_times": {"this_property": ["r²SCAN single point with band energies, 11 runs (14 atoms, 512 k-points, spin-polarised): from 18 s (bands at 270 k-points) to 34 s (bands at 552 k-points) on 16 vCPUs (AMD EPYC), summing to 5.1 min.", "BoltzTraP2, band interpolation and Boltzmann transport, 5 runs (14 atoms, 5 bands): from 4 s (56 irreducible k-points) to 25 s (1,656 irreducible k-points) on 4 vCPUs (AMD EPYC), summing to 45 s.", "Together these used 84 vCPU-minutes."]}}